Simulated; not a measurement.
{"formula": "Ca6GaN5", "space_group": "P6_3/mcm", "property": "band gap", "method": {"name": "HSE06, without phonons or spin–orbit coupling, but for the values that name the coupling", "program": "dft", "known_error": "In our tests on 150 semiconductors to which it gave 1 to 4 eV, HSE06 missed the measured gap by 0.3 eV on average, and was up to about 1 eV too narrow in ionic ones."}, "structure": {"cell": {"a": 6.287, "c": 12.13}, "sites": [["Ca", "12k", 0.4099, 0, 0.1228], ["Ga", "2a", 0, 0, 0.25], ["N", "4d", "1/3", "2/3", 0], ["N", "6g", 0.7037, 0, 0.25]], "relaxed_in": "r²SCAN", "starting_structure": "a calculated one from the Materials Project"}, "values": {"band_gap_eV": 1.63, "gap_type": "indirect", "valence_top_at": "K", "conduction_bottom_at": "Γ", "least_direct_gap_eV": 1.81, "least_direct_gap_at": "Γ", "band_gap_with_spin_orbit_eV": 1.63}, "ground_state": {"method": "r²SCAN", "program": "dft", "energy_above_hull_meV_per_atom": 0, "band_gap_eV": 1.07, "magnetic_order": "none"}, "notes_on_the_results": {"notes": ["Spin–orbit coupling doesn't change the gap in r²SCAN on this structure, and so is taken not to change HSE06's."]}, "run_times": {"this_property": ["HSE06 single point with band energies (24 atoms, 75 k-points, bands at 1 k-point): 1.8 min on 16 vCPUs (AMD EPYC).", "r²SCAN+SOC single point with band energies (24 atoms, 32 k-points, with a search for the band edges): 3.8 min on 16 vCPUs (Intel Xeon).", "Together these used 90 vCPU-minutes.", "Of these, the runs added for a study of the band edges with spin–orbit coupling used 61 vCPU-minutes."]}}